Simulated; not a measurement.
{"formula": "LaNb2O6Cl", "space_group": "Pnma", "property": "electric field gradients and quadrupole couplings", "method": {"name": "r²SCAN", "program": "dft", "known_error": "In our tests on 74 crystals, 83 quadrupole couplings of various elements lay typically 10% from the measured ones, and within 25% four times in five, though small ones can be far off."}, "notes": ["The gradients are for atoms at rest. Vzz is the tensor's principal value of largest size. A coupling is the size of eQVzz/h, for the isotope's tabulated quadrupole moment Q (Stone, IAEA, INDC(NDS)-0833, 2021). A site's number counts its element's sites in the structure's order.", "The remaining notes are on the crystal's structure and ground state.", "In a wide-gap oxide of Ti, V, Nb, Ta, Mo or W, the gap in r²SCAN is typically 0 to 15% below the measured edge of absorption, by our tests."], "structure": {"cell": {"a": 9.814, "b": 7.314, "c": 8.386}, "sites": [["La", "4c", 0.179, 0.25, 0.31], ["Nb", "4a", 0, 0, 0], ["Nb", "4c", 0.2627, 0.25, 0.7661], ["O", "4c", 0.1685, 0.25, 0.5861], ["O", "4c", 0.4957, 0.25, 0.4203], ["O", "8d", 0.1053, 0.5561, 0.1971], ["O", "8d", 0.1726, 0.0488, 0.884], ["Cl", "4c", 0.3944, 0.25, 0.0699]], "relaxed_in": "r²SCAN", "starting_structure": "a calculated one from the Materials Project"}, "values": {"sites": {"La": {"Vzz_1e21_V_per_m2": 9.04, "asymmetry": 0.75, "isotope": "139La", "quadrupole_coupling_size_MHz": 45.0, "highest_NQR_line_MHz": 9.06}, "Nb1": {"Vzz_1e21_V_per_m2": -4.69, "asymmetry": 0.75, "isotope": "93Nb", "quadrupole_coupling_size_MHz": 36.3, "highest_NQR_line_MHz": 5.76}, "Nb2": {"Vzz_1e21_V_per_m2": 11.9, "asymmetry": 0.41, "isotope": "93Nb", "quadrupole_coupling_size_MHz": 92.0, "highest_NQR_line_MHz": 15.1}, "O1": {"Vzz_1e21_V_per_m2": 0.86, "asymmetry": 0.1, "isotope": "17O", "quadrupole_coupling_size_MHz": 0.53, "highest_NQR_line_MHz": 0.159}, "O2": {"Vzz_1e21_V_per_m2": 1.51, "asymmetry": 0.08, "isotope": "17O", "quadrupole_coupling_size_MHz": 0.933, "highest_NQR_line_MHz": 0.279}, "O3": {"Vzz_1e21_V_per_m2": -2.38, "asymmetry": 0.54, "isotope": "17O", "quadrupole_coupling_size_MHz": 1.47, "highest_NQR_line_MHz": 0.421}, "O4": {"Vzz_1e21_V_per_m2": -2.61, "asymmetry": 0.16, "isotope": "17O", "quadrupole_coupling_size_MHz": 1.61, "highest_NQR_line_MHz": 0.482}, "Cl": {"Vzz_1e21_V_per_m2": -4.97, "asymmetry": 0.61, "Vzz_axis": "along b", "isotope": "35Cl", "quadrupole_coupling_size_MHz": 9.82, "highest_NQR_line_MHz": 5.21}}}, "ground_state": {"method": "r²SCAN", "program": "dft", "energy_above_hull_meV_per_atom": 5, "magnetic_order": "none"}, "notes_on_the_results": {"notes": ["By Löwdin's projections, Cl's p orbital along the axis of Vzz holds 1.90 electrons, and the two across it 1.79 each on average. These counts move charge from anions to cations, so they compare only between sites with like neighbours, and to about 0.03 electron. In our tests an imbalance of under 0.2 electron followed the gradient poorly."]}, "run_times": {"this_property": ["r²SCAN single point with electric field gradients (40 atoms, 72 k-points): 19 s on 16 vCPUs (AMD EPYC).", "r²SCAN single point (40 atoms, 72 k-points): 29 s on 16 vCPUs (AMD EPYC).", "Together these used 13 vCPU-minutes."]}}